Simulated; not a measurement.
{"formula": "Y2CuScTe5", "space_group": "Cmc2_1", "property": "relaxed structure and formation energy", "method": {"name": "r²SCAN+rVV10", "program": "dft"}, "notes": ["A learned potential took the relaxation's first steps, and DFT finished it. No distortion of lower symmetry was looked for, except any that an order of spins or orbitals brings, so the crystal may be unstable against one.", "The values with spin–orbit coupling rest on a further run, with no atom moved. All the others leave it out.", "The hull is built from a list of measured and predicted phases of these elements, in the same method. Most of those were relaxed by a learned potential and then loosely by DFT, which in a few left the potential's cell as it was.", "In our tests the cohesive energies of 22 transition metals missed by 0.4 eV per atom on average, and a compound carries its elements' errors in proportion.", "A label such as Y1 counts that element's sites, in the structure's order.", "Our list of phases has no other structure of this formula, so none was compared.", "r²SCAN+rVV10 puts Cu's and Ag's filled d levels too high, so such a compound's gap is typically 0.6 to 1.1 eV too narrow, and can close."], "caution": "Some of these results are doubtful; see the notes after them.", "values": {"formation_energy_eV_per_atom": -1.303, "energy_above_hull_meV_per_atom": 45, "cohesive_energy_eV_per_atom": 4.59, "band_gap_eV": 0.2, "gap_is_direct": true, "least_direct_gap_eV": 0.2, "density_g_per_cm3": 6.33, "volume_Å3_per_atom": 26.95, "magnetic_order": "none", "formation_energy_with_spin_orbit_eV_per_atom": -1.294, "band_gap_with_spin_orbit_eV": 0.15, "least_direct_gap_with_spin_orbit_eV": 0.15, "dimensions_of_bonding": 3, "is_polar": true, "nearest_neighbours_Å": {"Cu–Te": 2.54, "Sc–Te": 2.77, "Y–Te": 3.12}, "neighbours": {"Y1 and Y2": "8 Te at 3.12 to 3.41 Å", "Cu": "4 Te (2 at 2.54, 1 at 2.56 and 1 at 2.60 Å) and 2 Sc at 3.03 Å [CuTe₄, with angles of 89, 109, 110 and 119°]", "Sc": "6 Te at 2.77 to 3.00 Å and 2 Cu at 3.03 Å [ScTe₆ octahedron, angles 82 to 101°]", "Te1": "2 Cu at 2.54 Å, 1 Sc at 2.77 Å and 2 Y at 3.19 and 3.41 Å", "Te2": "2 Sc at 2.91 Å and 3 Y (2 at 3.16 and 1 at 3.23 Å)", "Te3": "1 Cu at 2.60 Å, 2 Sc at 2.95 Å and 3 Y (2 at 3.27 and 1 at 3.39 Å)", "Te4": "1 Sc at 3.00 Å and 4 Y (2 at 3.23 and 2 at 3.26 Å)", "Te5": "1 Cu at 2.56 Å and 4 Y (2 at 3.12 and 2 at 3.19 Å)"}, "shortest_distances_of_other_pairs_Å": {"Y–Sc": 3.89}, "lowest_mixture_of_other_formulas": [{"formula": "Y2Te3", "space_group": "Fddd", "share_of_atoms": 0.556, "formation_energy_eV_per_atom": -1.685, "structure_is_from": "the Materials Project"}, {"formula": "Sc2Te3", "space_group": "Fddd", "share_of_atoms": 0.278, "formation_energy_eV_per_atom": -1.442, "structure_is_from": "the Materials Project"}, {"formula": "Cu7Te4", "space_group": "P-3m1", "share_of_atoms": 0.153, "formation_energy_eV_per_atom": -0.071, "structure_is_from": "OQMD"}, {"formula": "Cu", "share_of_atoms": 0.014}], "energy_above_that_mixture_meV_per_atom": 45}, "structure": {"cell": {"a": 4.165, "b": 18.378, "c": 12.677}, "sites": [["Y", "4a", 0, 0.1104, 0], ["Y", "4a", 0, 0.1263, 0.3814], ["Cu", "4a", 0, 0.4269, 0.2269], ["Sc", "4a", 0, 0.1877, 0.6749], ["Te", "4a", 0, 0.0418, 0.6212], ["Te", "4a", 0, 0.2858, 0.0187], ["Te", "4a", 0, 0.3087, 0.3394], ["Te", "4a", 0, 0.3508, 0.6862], ["Te", "4a", 0, 0.4994, 0.8984]], "relaxed_in": "r²SCAN+rVV10", "before_relaxation": {"source": "a calculated one from the Alexandria database", "space_group": "Cmc2_1", "cell": {"a": 4.188, "b": 18.523, "c": 12.747}, "sites": [["Y", "4a", 0, 0.1105, 0], ["Y", "4a", 0, 0.1268, 0.3822], ["Cu", "4a", 0, 0.4262, 0.2258], ["Sc", "4a", 0, 0.1872, 0.6755], ["Te", "4a", 0, 0.0421, 0.6187], ["Te", "4a", 0, 0.2853, 0.0193], ["Te", "4a", 0, 0.3085, 0.3411], ["Te", "4a", 0, 0.3501, 0.6867], ["Te", "4a", 0, 0.4995, 0.898]]}}, "notes_on_the_results": {"notes": ["With a gap as narrow as this crystal's, r²SCAN+rVV10 can put the wrong valley lowest, as it does in Ge.", "Through its 8 Te, Y1 shares faces with 3 Y, edges with 3 Y, 2 Cu and 3 Sc, and corners with 4 Y, 2 Cu and 3 Sc. Through its 8 Te, Y2 shares faces with 3 Y and 1 Sc, edges with 3 Y and 2 Sc, and corners with 4 Y, 5 Cu and 2 Sc. Through its 4 Te, Cu shares edges with 2 Y and 2 Sc, and corners with 7 Y and 2 Cu (Cu–Te–Cu 110°). Through its 6 Te, Sc shares a face with 1 Y, edges with 5 Y, 2 Cu and 2 Sc, and corners with 5 Y.", "The formation energy is relative to hcp Y (ferromagnetic in r²SCAN+rVV10, unlike the real metal; the moments lower that metal by about 40 meV per Y atom), fcc Cu, hcp Sc (ferromagnetic in r²SCAN+rVV10, unlike the real metal; the moments lower that metal by about 40 meV per Sc atom) and trigonal Te.", "No moments survive from a start with parallel spins.", "The band gap is direct, at Γ.", "Spin–orbit coupling changes the gap by at most a third, and on average narrows the direct gaps by under a third of the least one, so the bands are taken not to be inverted by it. Its band edges weren't searched for again with spin–orbit coupling, so its gap with that may be too wide."], "on_the_method": {"known_error": "On compounds with a large volume per atom in our tests, it missed measured formation enthalpies by 0.06 eV per atom and volumes by 1.7% on average. Its competing phases and elements may have used any of our builds. Put on one zero, their energies agreed within 0.13 meV per atom in nine of ten, but about one magnetic run in fifty ended in another state."}}, "run_times": {"relaxation_and_ground_state": ["The learned potential PET-MAD, first guess at the structure, which DFT may not use (18 atoms): 12 s on 4 vCPUs (Intel Xeon).", "r²SCAN+rVV10 single point, 4 runs (18 atoms): from 18 s (24 k-points, light settings) to 36 s (20 k-points, spin-polarised) on 4 vCPUs (AMD EPYC), summing to 1.8 min.", "r²SCAN+rVV10 single point (18 atoms, 80 k-points): 18 s on 16 vCPUs (AMD EPYC).", "r²SCAN+rVV10 relaxation (18 atoms, 81 k-points, 7 steps): 39 s on 16 vCPUs (AMD EPYC).", "r²SCAN+rVV10 single point with band energies, 2 runs (18 atoms, 80 k-points): 18 s (bands at 4 k-points) and 35 s (bands at 69 k-points) on 16 vCPUs (AMD EPYC).", "r²SCAN+rVV10+SOC single point with band energies (18 atoms, 24 k-points, bands at 10 k-points): 37 s on 16 vCPUs (AMD EPYC).", "Together these used 47 vCPU-minutes."]}}